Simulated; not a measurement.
{"formula": "La6Zn5Bi", "space_group": "Cmmm", "property": "optical response and colour of a metal", "method": {"name": "r²SCAN", "program": "dft", "known_error": "In our tests on 21 metals, its reflectance near 633 nm missed the measured one by 4 percentage points in the median, but by 19 to 28 in copper, TiN and AuAl₂, and in an earlier test by 38 in VN."}, "notes": ["The spectrum is that of independent particles, without local fields or spin–orbit coupling. The free electrons' damping isn't calculated, but taken as 0.1 eV. The transitions between bands are smeared by 0.1 eV, and their lifetimes, which would smooth peaks and dips, are left out.", "A reflectance is a flat surface's at normal incidence, and the colour is that of its mirror reflection in daylight. They and ε are means over polarisations. The film is free-standing and has that mean ε, and the sunlight is AM1.5G. The sphere is far smaller than the wavelength, and a value for a range is a mean over photon energy.", "r²SCAN misplaces the f levels of La, so the transitions from or to them are unreliable.", "The lowest plasmon is taken as the first energy at which ε₁ rises through zero with an ε₂ under 2, or under 5 if that zero is sharp. The strongest peak of energy loss can lie far higher. Over 8 eV ε₁ often grazes zero, so the plasmon can be many eV wide, and another zero could have counted. Its energy hasn't been tested against measurement."], "values": {"unscreened_plasma_energy_of_free_electrons_eV": 2.33, "least_unscreened_plasma_energy_over_polarisations_eV": 2.28, "polarisation_of_plasmon_and_onset": "none, as they are those of the mean ε", "lowest_plasmon_eV": 11.97, "interband_onset_eV": null, "reflectance_percent": {"450 nm": 48, "550 nm": 61, "633 nm": 62, "650 nm": 61}, "permittivity_at_633_nm": {"ε1": -6.9, "ε2": 22}, "interband_ε2": {"0.5 eV": 50, "0.75 eV": 41, "1 eV": 38, "1.25 eV": 37, "1.5 eV": 33, "2 eV": 21, "3 eV": 11, "5 eV": 5.9}, "plasmonic_quality_−ε1/ε2_at_633_nm": 0.32, "colour_CIELAB": {"L*": 82, "a*": -3, "b*": 10, "C*": 10}, "sunlight_absorbed_by_an_opaque_piece_percent": 40, "daylight_through_a_10_nm_film_percent": 26, "width_of_hyperbolic_range_eV": 0.0, "absorption_of_a_small_sphere_in_water_um2_per_um3": {"400 to 700 nm": 20, "700 to 1350 nm": 4.3}, "mean_interband_ε2_from_800_to_2500_nm": 39}, "structure": {"cell": {"a": 5.371, "b": 16.333, "c": 7.594}, "sites": [["La", "4k", 0, 0, 0.2398], ["La", "8n", 0, 0.3291, 0.2346], ["Zn", "2b", 0.5, 0, 0], ["Zn", "4i", 0, 0.1627, 0], ["Zn", "4j", 0, 0.1817, 0.5], ["Bi", "2c", 0.5, 0, 0.5]], "relaxed_in": "r²SCAN", "starting_structure": "a calculated one from the Alexandria database"}, "ground_state": {"method": "r²SCAN", "program": "dft", "energy_above_hull_meV_per_atom": 54, "magnetic_order": "none"}, "notes_on_the_results": {"notes": ["The free electrons' plasma energy is 2.33 eV (2.4 along a, 2.3 along b and 2.3 along c). The mean ε₁ first rises through zero at 0.51 eV, but with an ε₂ of 53 that is too damped to count as a plasmon. The lowest zero that is sharp, or has little loss, is the plasmon at 11.97 eV.", "The mean ε₂ of the transitions between bands is already over 1 at 0.3 eV, the lowest energy that is looked at, so no onset is given. A clear window, in which it stays under 1 just above the plasmon, is looked for only where the plasmon lies under 5 eV.", "At 633 nm, depending on the polarisation, it reflects 60% along a, 62% along b and 63% along c, a contrast of 4 points by the unrounded values.", "The absorption of a small sphere of it in water has no strong, clear peak between 0.5 and 5 eV, but rises to 76 μm² per μm³ by 5 eV. The sphere's plasmon needs ε₁ near −3.5 and a small ε₂.", "From 0.45 eV to 0.65 eV, ε₁ is negative for one polarisation and positive for another, and that is the widest of several such stretches. But to count as hyperbolic it has to be larger in size than ε₂ in both, and no such range is 0.05 eV wide. Within that stretch it comes nearest at 0.49 eV, where ε is −15 + 63i along a, −0.29 + 61i along b and 9.4 + 41i along c."]}, "run_times": {"this_property": ["r²SCAN single point with independent-particle optics (12 atoms, 200 k-points, 100-point k-mesh for the optics, 235 bands, k·p interpolation between the k-points): 3.9 min on 4 vCPUs (AMD EPYC)."]}}